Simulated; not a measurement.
{"material": "amorphous Tm₀.₉Y₀.₁O₁.₅ on GaN", "family": "amorphous insulators on GaN and silicon carbide", "design": {"channel": "GaN", "host": "Tm", "guest": "Y", "share": 0.1, "nitrogen": 0}, "what": "one cell of amorphous Tm₀.₉Y₀.₁O₁.₅", "formula": "Tm36Y4O60", "method": "Quenched from the melt with the learned potential PET-MAD, which also gave the vibrations, and relaxed with its cell in r²SCAN (our DFT code). The gap with vibrations is from one snapshot, so its difference from the gap at rest is noisy. A gap is at Γ. It passes over one filled level for every 20 anions, and up to as many empty ones that are spread over fewer than ten atoms. The optical permittivity is from r²SCAN in VASP.", "check_against_measurements": {"summary": "Barriers for holes were compared with 18 photoemission values from three groups, mostly of simple oxides on GaN. A change of insulator within one group's values was 0.63 eV off, against 1.03 eV for predicting no change, but among the metal oxides alone it was hardly better than predicting no change. Barriers for electrons failed the same check (1.6 eV off, no better than no change), and oxynitrides, the interface's own dipole and the other properties are unchecked.", "properties": {"barrier for holes": {"bar": "missed, with an error in a change of 0.63 eV, where 0.5 was allowed and predicting no change gives 1.03", "least_change_taken_as_resolved": "0.65 eV"}}, "failed": {"barrier for electrons": "an error in a change of 1.63 eV, against a bar of 0.50 and 1.60 for predicting no change"}}, "known_limit": "Against 12 measured cases on GaN and SiC, ten of this method's conduction edges were within about 0.8 eV, as often high as low. MgO's was about 3 eV too low, and that of an oxide of Al and Ti 1.5 eV too high. So a change in the barrier for electrons between insulators was no better than predicting none. Where our DFT code holds a lanthanide's 4f shell in the core, it uses pslibrary's PAW files with an added f projector. That projector was set by agreement with VASP, so a repeat in VASP isn't wholly independent.", "caveats": ["The learned potential treated Tm as Lu. DFT has Tm with its 4f shell in the core, so the edges leave out any 4f levels.", "By our own rule, a cell is partly crystallised if its cations' strongest Bragg peak is over half a perfect crystal's. Glassy ones have 0.15 to 0.4 of it, and some lie between.", "The hybrid's gaps of these glasses can miss those of real films by about 2 eV either way. Silica's is 9.9 eV against a measured 8.9 (Afanas'ev and Stesmans, 2000), and MgO's barriers on GaN are 2.3 eV for holes and 0.1 for electrons, against a measured 1.2 and 2.8 (Supardan and colleagues, 2019)."], "quench_ps": 13.8, "partly_crystallised": false, "density_g_cm3": 8.62, "optical_permittivity_zz": 3.732, "gap_ev": {"r2scan": 4.111, "hse06": 5.12, "dielectric_dependent_pbe0": 6.017, "dielectric_dependent_pbe0_with_vibrations": 6.03}, "cations": {"Tm": {"anions_around": 6.25, "median_bond_angstrom": 2.241}, "Y": {"anions_around": 6.0, "median_bond_angstrom": 2.253}}, "largest_force_left_ev_angstrom": 0.017, "structure_from_learned_potential": {"lattice_angstrom": [[11.223, 0.0, 0.0], [0.0, 11.223, 0.0], [0.0, 0.0, 11.223]], "sites_fractional": [["O", 0.1619, 0.3933, 0.6922], ["Tm", 0.5526, 0.9444, 0.6815], ["O", 0.9461, 0.3653, 0.5558], ["O", 0.7627, 0.4848, 0.0737], ["Tm", 0.9739, 0.7959, 0.2663], ["Tm", 0.5308, 0.4595, 0.6613], ["O", 0.4811, 0.6263, 0.5643], ["Tm", 0.2212, 0.0116, 0.1297], ["O", 0.6632, 0.7715, 0.702], ["O", 0.5269, 0.4996, 0.2761], ["Tm", 0.1244, 0.4661, 0.5256], ["O", 0.2928, 0.9279, 0.2828], ["Y", 0.2661, 0.9549, 0.4719], ["O", 0.8639, 0.2759, 0.8113], ["O", 0.9038, 0.0879, 0.5864], ["Tm", 0.6204, 0.37, 0.4], ["Tm", 0.392, 0.5648, 0.4058], ["Tm", 0.4092, 0.5222, 0.1206], ["O", 0.7751, 0.7565, 0.926], ["Tm", 0.0588, 0.9882, 0.7055], ["O", 0.2788, 0.6231, 0.8047], ["O", 0.1996, 0.8514, 0.6397], ["Tm", 0.8918, 0.6209, 0.0151], ["Tm", 0.3116, 0.9755, 0.856], ["O", 0.4446, 0.8342, 0.8036], ["O", 0.5476, 0.9971, 0.2053], ["O", 0.3116, 0.8605, 0.0392], ["O", 0.1828, 0.3004, 0.4644], ["O", 0.0327, 0.6083, 0.3826], ["Tm", 0.8534, 0.5372, 0.4772], ["Tm", 0.27, 0.441, 0.8544], ["O", 0.6638, 0.9443, 0.5141], ["Tm", 0.9779, 0.4247, 0.7542], ["O", 0.7987, 0.9824, 0.0612], ["O", 0.0972, 0.1571, 0.0849], ["O", 0.6172, 0.2365, 0.9821], ["O", 0.5272, 0.2394, 0.2903], ["O", 0.3778, 0.1215, 0.4718], ["O", 0.6324, 0.3193, 0.7421], ["Tm", 0.6183, 0.7498, 0.5031], ["Tm", 0.1483, 0.576, 0.2229], ["Tm", 0.012, 0.2034, 0.4759], ["Tm", 0.9287, 0.0835, 0.1776], ["O", 0.3768, 0.3551, 0.0209], ["O", 0.9311, 0.2172, 0.3081], ["O", 0.2812, 0.4337, 0.2627], ["Tm", 0.7081, 0.4063, 0.8988], ["O", 0.4083, 0.0756, 0.7163], ["Tm", 0.1963, 0.3269, 0.1067], ["Tm", 0.3471, 0.7275, 0.6602], ["O", 0.7745, 0.4635, 0.3174], ["O", 0.2391, 0.5483, 0.0413], ["O", 0.1308, 0.9108, 0.8889], ["O", 0.049, 0.8736, 0.4252], ["O", 0.1441, 0.0843, 0.5557], ["O", 0.0502, 0.6963, 0.1148], ["O", 0.3896, 0.3365, 0.7445], ["Tm", 0.847, 0.7037, 0.7462], ["Tm", 0.4978, 0.2043, 0.8283], ["O", 0.3295, 0.6626, 0.2492], ["O", 0.8158, 0.7257, 0.1721], ["O", 0.943, 0.8414, 0.6543], ["Tm", 0.9506, 0.8839, 0.9652], ["O", 0.1748, 0.1288, 0.7897], ["O", 0.6662, 0.2074, 0.4897], ["Y", 0.0314, 0.1941, 0.909], ["O", 0.1015, 0.3736, 0.9195], ["Tm", 0.5857, 0.7166, 0.8846], ["Tm", 0.759, 0.2034, 0.6527], ["O", 0.5335, 0.6754, 0.0745], ["Y", 0.5545, 0.0738, 0.4009], ["O", 0.8104, 0.725, 0.4729], ["O", 0.5749, 0.5367, 0.8389], ["O", 0.9986, 0.7116, 0.8808], ["Tm", 0.0717, 0.7346, 0.5485], ["O", 0.8459, 0.528, 0.8431], ["O", 0.8663, 0.2211, 0.0556], ["Tm", 0.8746, 0.3608, 0.1877], ["O", 0.6586, 0.0811, 0.7704], ["Tm", 0.271, 0.2109, 0.6394], ["O", 0.5915, 0.7577, 0.3071], ["O", 0.9773, 0.5842, 0.6326], ["O", 0.2388, 0.6207, 0.5215], ["O", 0.0404, 0.4314, 0.167], ["O", 0.4386, 0.8648, 0.5376], ["Tm", 0.6729, 0.6, 0.2091], ["Tm", 0.7041, 0.8854, 0.195], ["Tm", 0.4798, 0.1815, 0.113], ["Tm", 0.4217, 0.8183, 0.1946], ["O", 0.3933, 0.095, 0.9692], ["Tm", 0.3429, 0.2748, 0.3598], ["O", 0.4421, 0.3948, 0.4854], ["O", 0.9241, 0.0333, 0.8539], ["O", 0.0387, 0.9316, 0.1421], ["O", 0.3008, 0.1823, 0.1969], ["Y", 0.1862, 0.72, 0.9518], ["Tm", 0.7617, 0.1158, 0.9324], ["O", 0.8414, 0.9478, 0.304], ["Tm", 0.854, 0.9228, 0.4991], ["O", 0.686, 0.4876, 0.5477]]}, "structure_after_r2scan": {"lattice_angstrom": [[11.178, 0.101, -0.029], [0.101, 11.347, 0.132], [-0.029, 0.132, 11.237]], "sites_fractional": [["O", 0.1647, 0.3946, 0.6931], ["Tm", 0.5536, 0.9438, 0.6831], ["O", 0.9494, 0.368, 0.5538], ["O", 0.7579, 0.486, 0.072], ["Tm", 0.9731, 0.7967, 0.2672], ["Tm", 0.5306, 0.4578, 0.6609], ["O", 0.4824, 0.6265, 0.5622], ["Tm", 0.2238, 0.0144, 0.1303], ["O", 0.6621, 0.7704, 0.7031], ["O", 0.5255, 0.5014, 0.2764], ["Tm", 0.1276, 0.4668, 0.5257], ["O", 0.2945, 0.9271, 0.2849], ["Y", 0.2713, 0.9579, 0.4736], ["O", 0.8652, 0.2759, 0.8095], ["O", 0.9063, 0.087, 0.587], ["Tm", 0.6215, 0.3709, 0.3997], ["Tm", 0.392, 0.5664, 0.4061], ["Tm", 0.4071, 0.5197, 0.1204], ["O", 0.7749, 0.7506, 0.9275], ["Tm", 0.0586, 0.9868, 0.7038], ["O", 0.2841, 0.6229, 0.807], ["O", 0.1997, 0.8504, 0.6364], ["Tm", 0.8969, 0.6162, 0.0179], ["Tm", 0.3125, 0.9739, 0.8592], ["O", 0.4445, 0.8334, 0.8051], ["O", 0.5469, 0.0012, 0.2052], ["O", 0.3115, 0.862, 0.0397], ["O", 0.1844, 0.2997, 0.4695], ["O", 0.032, 0.613, 0.3802], ["Tm", 0.8529, 0.5393, 0.4763], ["Tm", 0.2711, 0.4409, 0.8549], ["O", 0.6622, 0.945, 0.5151], ["Tm", 0.979, 0.4228, 0.7527], ["O", 0.8006, 0.9803, 0.0606], ["O", 0.0954, 0.1596, 0.0861], ["O", 0.6149, 0.2351, 0.9816], ["O", 0.5277, 0.2434, 0.2888], ["O", 0.3833, 0.1205, 0.4716], ["O", 0.6338, 0.3178, 0.7423], ["Tm", 0.617, 0.7525, 0.5037], ["Tm", 0.1445, 0.5775, 0.2203], ["Tm", 0.0129, 0.2056, 0.4768], ["Tm", 0.9278, 0.0834, 0.1788], ["O", 0.3738, 0.3543, 0.0235], ["O", 0.9359, 0.2175, 0.306], ["O", 0.2752, 0.4336, 0.2625], ["Tm", 0.711, 0.404, 0.8987], ["O", 0.4079, 0.0754, 0.7195], ["Tm", 0.1908, 0.3295, 0.1057], ["Tm", 0.3486, 0.7273, 0.6598], ["O", 0.7749, 0.4642, 0.3168], ["O", 0.2342, 0.5459, 0.0398], ["O", 0.1311, 0.9087, 0.8862], ["O", 0.0423, 0.8746, 0.4251], ["O", 0.1472, 0.0839, 0.5557], ["O", 0.0505, 0.7054, 0.1115], ["O", 0.3905, 0.3363, 0.7447], ["Tm", 0.8496, 0.7028, 0.7476], ["Tm", 0.4985, 0.2023, 0.8283], ["O", 0.3252, 0.6606, 0.2454], ["O", 0.816, 0.7247, 0.1745], ["O", 0.9437, 0.841, 0.6559], ["Tm", 0.9536, 0.8807, 0.9679], ["O", 0.1728, 0.1271, 0.7877], ["O", 0.6709, 0.2063, 0.4875], ["Y", 0.0331, 0.1913, 0.908], ["O", 0.1031, 0.3684, 0.9188], ["Tm", 0.5869, 0.7117, 0.8842], ["Tm", 0.7593, 0.2011, 0.654], ["O", 0.5292, 0.672, 0.0739], ["Y", 0.5595, 0.0765, 0.3977], ["O", 0.8103, 0.7274, 0.4776], ["O", 0.5764, 0.5344, 0.8364], ["O", 0.001, 0.7094, 0.8811], ["Tm", 0.0715, 0.735, 0.548], ["O", 0.85, 0.5255, 0.8455], ["O", 0.8617, 0.2215, 0.0555], ["Tm", 0.8714, 0.3608, 0.1862], ["O", 0.6574, 0.0811, 0.7705], ["Tm", 0.2707, 0.2106, 0.6419], ["O", 0.5882, 0.7575, 0.3055], ["O", 0.9774, 0.5835, 0.632], ["O", 0.2397, 0.6219, 0.5237], ["O", 0.0298, 0.4434, 0.1553], ["O", 0.4404, 0.8639, 0.5418], ["Tm", 0.6706, 0.6013, 0.2059], ["Tm", 0.7028, 0.8855, 0.1934], ["Tm", 0.4771, 0.1831, 0.1136], ["Tm", 0.4197, 0.8145, 0.1954], ["O", 0.387, 0.0948, 0.9739], ["Tm", 0.343, 0.2757, 0.3609], ["O", 0.4423, 0.3957, 0.485], ["O", 0.9258, 0.034, 0.856], ["O", 0.0411, 0.9346, 0.1433], ["O", 0.2983, 0.1843, 0.2002], ["Y", 0.1898, 0.7202, 0.9501], ["Tm", 0.7627, 0.1144, 0.9332], ["O", 0.8362, 0.9495, 0.3028], ["Tm", 0.8543, 0.9243, 0.4993], ["O", 0.6864, 0.4841, 0.5453]]}, "run_times": ["r²SCAN and HSE06 on the channel's crystal in our DFT code (4 atoms): 11 s on 16 vCPUs (Intel Xeon).", "melt, quench and vibrations of the glass with PET-MAD, 6 runs (100 atoms): 1,523 to 2,449 s each on 4 vCPUs (AMD EPYC).", "r²SCAN relaxation of the glass in our DFT code, 6 runs (100 atoms): 182 to 982 s each on 16 vCPUs (AMD EPYC, Intel Xeon).", "levels of the glass in our DFT code, once with HSE06 and twice with dielectric-dependent PBE0, 6 runs (100 atoms): 306 to 554 s each on 16 vCPUs (AMD EPYC, Intel Xeon).", "melt and quench of the insulator on the channel with PET-MAD, 10 runs (277 atoms): 786 to 2,407 s each on 16 vCPUs (AMD EPYC, Intel Xeon).", "r²SCAN relaxation of the stack in our DFT code, 10 runs (367 atoms): 420 to 1,184 s each on 16 vCPUs (AMD EPYC, Intel Xeon)."]}